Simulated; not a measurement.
{"formula": "UCuGa", "space_group": "P6_3/mmc", "property": "altermagnetism and spin splitting", "method": {"name": "r²SCAN", "program": "dft", "known_error": "Its classing of a given order agreed with a second analysis for all 137 antiferromagnets in our tests, so it is as sure as the calculated order and structure."}, "notes": ["These values belong to the calculated collinear order, which may well not be the real one, and another order would have others.", "The values leave out spin–orbit coupling.", "The remaining notes are on the crystal's structure and ground state.", "A partly filled 5f shell has several states in r²SCAN, and a calculation can end in one that is up to 0.1 eV per atom above the lowest, with another gap and another ranking of the magnetic orders. In our tests, r²SCAN's volumes for metals with moments on uranium ran from 4% too small to 7% too large.", "The moments on uranium are the spins alone, without the orbital moment, which opposes the spin and is usually as large or larger. The real moments on uranium, and their order, may be quite different, and in many such metals they vanish.", "DFT can miss strong correlation in the 5f bands of uranium, so the real states at the Fermi level may be quite different.", "r²SCAN can give a metal moments that are too large, or that the real one lacks, and can choose the wrong order."], "caution": "The crystal's structure or ground state is in some doubt; see the notes after the results.", "structure": {"cell": {"a": 4.62, "c": 5.722}, "sites": [["U", "2a", 0, 0, 0], ["Cu", "2c", "1/3", "2/3", 0.25], ["Ga", "2d", "1/3", "2/3", 0.75]], "relaxed_in": "r²SCAN", "starting_structure": "a calculated one from the Materials Project"}, "values": {"is_altermagnet": false, "largest_spin_moment_within_a_sphere_μB": 2.32, "best_other_order_less_best_altermagnet_meV_per_magnetic_atom": -397}, "ground_state": {"method": "r²SCAN", "program": "dft", "energy_above_hull_meV_per_atom": 0, "magnetic_order": "antiferromagnetic"}, "notes_on_the_results": {"notes": ["In the calculated order, spins are parallel out to 2.86 Å, and opposed in 2/3 of the U–U pairs at 4.62 Å and in 2/3 at 5.43 Å. The real crystal's pattern can be another.", "It isn't an altermagnet, since a translation takes one spin's atoms to the other's, which makes the two spins' bands the same at every k-point. Of the orders that were searched, the best altermagnet lies 397 meV per U higher. That compares the best order of each sort on the structure and k-points of the search's rougher runs, and so leaves out what each gains by relaxing.", "The remaining notes are on the crystal's structure and ground state.", "Learned potentials relaxed some other structures of this formula and put them higher, and DFT didn't calculate them, so one may still be lower."]}}